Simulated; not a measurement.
{"formula": "Rb7DyFe6O2(PO4)8", "space_group": "P-1", "property": "refractive index and optical absorption", "method": {"name": "r²SCAN+U by independent particles, moved to HSE06's gap, without excitons, local fields, phonons or spin–orbit coupling", "program": "our DFT code", "known_error": "We have no test on magnets or with 4f electrons held in the core, and in our tests on 54 other crystals with direct gaps over 1.2 eV, it missed the refractive index measured below the gap by 3% on average."}, "notes": ["In a magnet one shift for all transitions is crude, and those within an ion's own shell, which colour many such crystals, are missing. The 4f electrons of Dy are held in the core, so every transition from or to them is missing, and the real crystal can absorb light below these onsets.", "The onsets share the error of HSE06's gap. In our tests on 44 magnetic insulators of 3d metals, HSE06 missed the measured gap, mostly an edge of absorption, by 0.7 eV on average, and was usually too wide.", "Coordinates of k are in the reciprocal axes of the conventional cell.", "The remaining notes are on the crystal's structure and ground state.", "Dy is calculated as trivalent, with its 4f electrons held in the core, so their moment and levels are left out. Its PAW file is pslibrary's, regenerated with an added f projector that was set by agreement with VASP.", "In our tests on oxides, the gap in r²SCAN with a U missed measured ones by 0.5 eV on average, and was about as often too wide as too narrow.", "r²SCAN+U can choose the wrong magnetic order, or give one to a crystal that really has none."], "caution": "The crystal's structure or ground state is in some doubt; see the notes after the results.", "structure": {"cell": {"a": 9.269, "b": 9.917, "c": 10.02, "alpha": 91.77, "beta": 94.52, "gamma": 115.92}, "sites": [["Rb", "1a", 0, 0, 0], ["Rb", "2i", 0.1288, 0.9765, 0.3771], ["Rb", "2i", 0.1817, 0.44, 0.9041], ["Rb", "2i", 0.4234, 0.7894, 0.6566], ["Dy", "1g", 0, 0.5, 0.5], ["Fe", "2i", 0.3368, 0.0939, 0.7522], ["Fe", "2i", 0.344, 0.8923, 0.031], ["Fe", "2i", 0.3439, 0.4218, 0.278], ["P", "2i", 0.0595, 0.758, 0.7739], ["P", "2i", 0.2896, 0.3357, 0.5743], ["P", "2i", 0.3001, 0.7286, 0.3033], ["P", "2i", 0.4065, 0.2291, 0.0376], ["O", "2i", 0.0772, 0.6261, 0.706], ["O", "2i", 0.1154, 0.2638, 0.233], ["O", "2i", 0.1253, 0.7836, 0.9237], ["O", "2i", 0.1542, 0.9016, 0.699], ["O", "2i", 0.1612, 0.3931, 0.5521], ["O", "2i", 0.2005, 0.7032, 0.423], ["O", "2i", 0.2143, 0.1766, 0.6256], ["O", "2i", 0.2369, 0.8006, 0.1947], ["O", "2i", 0.2849, 0.578, 0.243], ["O", "2i", 0.313, 0.2138, 0.8978], ["O", "2i", 0.3193, 0.0829, 0.1078], ["O", "2i", 0.3536, 0.321, 0.4385], ["O", "2i", 0.3999, 0.3618, 0.1151], ["O", "2i", 0.415, 0.7329, 0.97], ["O", "2i", 0.4243, 0.4434, 0.6773], ["O", "2i", 0.4337, 0.0082, 0.8759], ["O", "2i", 0.4789, 0.8344, 0.3547]], "relaxed_in": "r²SCAN+U (U = 2.5 eV on Fe)", "starting_structure": "a calculated one from the Materials Project"}, "values": {"refractive_index_at_long_wavelengths": 1.7, "electronic_permittivity": 2.89, "refractive_index_at_589_nm": 1.73, "refractive_index_at_589_nm_by_polarisation": {"at 45° from b": 1.71, "at 58° from b": 1.73, "at 48° from c": 1.76}, "birefringence_at_long_wavelengths": 0.04, "birefringence_at_589_nm": 0.051, "abbe_number": 26, "onset_of_direct_absorption_at_1_per_μm_eV": 3.89, "onset_above_band_gap_eV": 0.16, "onset_of_direct_absorption_at_10_per_μm_eV": 3.95, "direct_absorption_at_589_nm_per_μm": 0, "efficiency_of_an_ideal_solar_cell_0.5_μm_thick_by_direct_absorption_percent": 0.2}, "ground_state": {"method": "r²SCAN+U", "program": "our DFT code", "energy_above_hull_meV_per_atom": 0, "magnetic_order_without_4f_moments": "ferrimagnetic", "kind_of_order_is_decided_in_this_method": false}, "notes_on_the_results": {"notes": ["Every transition is moved up by 1.08 eV, which makes the least direct gap 3.77 eV, as in HSE06. The band gap in HSE06 is 3.72 eV, and without a phonon or the flip of a spin nothing is absorbed between the two.", "The transition across r²SCAN+U's least direct gap, at the zone-boundary point k = (0.5, −0.5, 0), is weak: its Kane energy 2|p|²/m is 0.02 eV, as a mean over polarisations. That is summed over the 2 transitions within about 0.03 eV of the lowest. The first transition at that point whose mean Kane energy is 1 eV or more lies 2.25 eV higher.", "Some polarisation reaches 1 per μm at 3.81 eV, and at 3.93 eV all of them do, a spread of 0.12 eV. The first polarisation lies at 46° from c and the last at 36° from b, 24° apart. In between, the strongest absorption falls back to 1.1 per μm, at 3.87 eV.", "Up to 11 eV, the mean ε₂, smoothed by 0.1 eV, has peaks of 1.8 at 4.9 eV and 1.2 at 6.2 eV.", "The remaining notes are on the crystal's structure and ground state.", "The magnetic order is undecided, since the lowest states are too close to rank with confidence."]}, "run_times": {"this_property": ["Our DFT code, HSE06 single point with band energies (56 atoms, 8 k-points, bands at 4 k-points, spin-polarised): 18 min on 32 vCPUs (AMD EPYC).", "Our DFT code, r²SCAN+U single point with independent-particle optics (56 atoms, 48 k-points, 420 bands, k·p interpolation between the k-points, spin-polarised): 4.6 min on 16 vCPUs (AMD EPYC).", "Our DFT code, r²SCAN+U single point with independent-particle optics (56 atoms, 48 k-points, 1 k-point for the optics, 124 empty bands, spin-polarised): 4.7 min on 16 vCPUs (AMD EPYC).", "Together these used 12 vCPU-hours."]}}